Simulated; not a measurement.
{"formula": "MnInCr2O6", "space_group": "P1", "property": "lattice thermal conductivity", "of": {"temperature_K": 300}, "method": {"name": "the phonons' Boltzmann equation with three-phonon, four-phonon and isotope scattering but none by spins, and wave-like tunnelling between branches, on forces from r²SCAN+U", "program": "The DFT code, phono3py 4.13 and FourPhonon 1.3, with our own scripts for the force constants", "known_error": "In our test of r²SCAN near 300 K on 44 crystals that are bonded in three dimensions, it lay typically 13% above single crystals' measured values and 50% above polycrystals', and one in ten was off by a factor of 2. None of those was a metal or a magnet, or held hydrogen."}, "notes": ["The conductivity is a mean over directions, for the perfect lattice as it is at 0 K, whether or not that survives to this temperature.", "The force constants were fitted to the forces in 142 randomly displaced supercells, with Born charges found by perturbation theory with PBEsol+U, on the crystal as relaxed in that, with a U of 2.8 eV on Cr and 3.9 eV on Mn.", "The forces are those of the antiferromagnetic state that was calculated, at 0 K. Heat that the spins carry is left out, and so is their scattering of phonons. That scattering would lower the lattice's part, above all where the spins are disordered. In our test at 300 K, MnF₂, MnO and MnTe, and NiO and Fe₂O₃ with a U, came out at 0.7 to 1.4 times their measured conductivities, but Cr₂O₃ at 3.4 times.", "The strongest bonds set the cubic forces' share, which says little of a loosely held atom.", "The carriers' medians are weighted by the heat that each mode carries, and that of the free path needn't be the product of the other two. These medians follow whichever modes still carry the heat, so more scattering can raise them.", "Branches are counted from the lowest at each wavevector.", "The phonons' mesh has 1,089 wavevectors, and a listed mode's share of the heat is that of all its equivalent wavevectors together. The modes nearest Γ also stand for the longer waves that the mesh misses, so their shares, and those of the lowest frequencies, depend on the mesh.", "Tunnelling between branches is in the conductivity, and is left out of the shares of the heat and of the medians.", "The crystal is taken as perfectly ordered, and any mixing of its elements on one kind of site, as in a solid solution, would usually lower the conductivity, and greatly if their masses differ widely.", "An element's sites are numbered in the order in which the structure lists them.", "The heat capacity and the diffusivity too are the vibrations' alone.", "Wavevectors q are in the reciprocal axes of the conventional cell.", "The remaining notes are on the crystal's structure and ground state.", "In our tests on oxides, the gap in r²SCAN with a U missed measured ones by 0.5 eV on average, and was about as often too wide as too narrow.", "r²SCAN+U can choose the wrong magnetic order, or give one to a crystal that really has none."], "values": {"conductivity_W_per_m_K": 11, "conductivity_by_axis_W_per_m_K": {"a": 11, "b": 10, "c": 12}, "principal_conductivities_W_per_m_K": [9.6, 10, 12], "isotopically_pure_conductivity_W_per_m_K": 11, "conductivity_in_100_nm_grains_W_per_m_K": 5.7, "conductivity_by_axis_within_one_100_nm_grain_W_per_m_K": {"a": 5.9, "b": 5.7, "c": 5.9}, "frequency_below_which_heat_is_carried_in_100_nm_grains_cm-1": {"50%": 96, "90%": 279}, "percent_of_heat_by_the_lowest_three_branches_in_100_nm_grains": 77, "lattice_thermal_diffusivity_mm2_per_s": 3.6, "isochoric_heat_capacity_MJ_per_m3_K": 2.95, "heat_carriers": {"median_free_path_nm": 79, "median_speed_km_per_s": 3.8, "median_lifetime_ps": 18, "percent_of_heat_capacity_that_carries_half_the_heat": 0.45}, "frequency_below_which_heat_is_carried_cm-1": {"50%": 70, "90%": 208}, "percent_of_heat_by_frequency_cm-1": {"0 to 50": 22, "50 to 100": 50, "100 to 150": 15, "150 to 200": 2, "200 to 250": 3, "250 to 300": 3, "over 300": 4}, "percent_of_heat_by_branch": {"1": 27, "2": 30, "3": 31, "4": 1, "5": 1, "6": 1, "7 to 30": 9}, "modes_that_carry_the_most_heat": [{"branch": 3, "at": "q = (0, 0, 1/9)", "equivalent_wavevectors": 2, "frequency_cm-1": 56, "speed_km_per_s": 6.7, "lifetime_ps": 82, "percent_of_heat": 4.8}, {"branch": 3, "at": "q = (1/11, 1/11, 1/9)", "equivalent_wavevectors": 2, "frequency_cm-1": 60, "speed_km_per_s": 7.4, "lifetime_ps": 50, "percent_of_heat": 3.6}, {"branch": 3, "at": "q = (1/11, 0, 0)", "equivalent_wavevectors": 2, "frequency_cm-1": 52, "speed_km_per_s": 7.2, "lifetime_ps": 44, "percent_of_heat": 2.7}, {"branch": 3, "at": "q = (0, 1/11, 0)", "equivalent_wavevectors": 2, "frequency_cm-1": 54, "speed_km_per_s": 7.4, "lifetime_ps": 35, "percent_of_heat": 2.3}, {"branch": 2, "at": "q = (1/11, 1/11, 0)", "equivalent_wavevectors": 2, "frequency_cm-1": 31, "speed_km_per_s": 3.8, "lifetime_ps": 120, "percent_of_heat": 2.0}, {"branch": 2, "at": "q = (0, 1/11, 1/9)", "equivalent_wavevectors": 2, "frequency_cm-1": 35, "speed_km_per_s": 4.0, "lifetime_ps": 88, "percent_of_heat": 1.7}, {"branch": 2, "at": "q = (1/11, 0, 1/9)", "equivalent_wavevectors": 2, "frequency_cm-1": 38, "speed_km_per_s": 4.1, "lifetime_ps": 84, "percent_of_heat": 1.6}, {"branch": 1, "at": "q = (0, 1/11, 1/9)", "equivalent_wavevectors": 2, "frequency_cm-1": 32, "speed_km_per_s": 3.6, "lifetime_ps": 99, "percent_of_heat": 1.6}], "heat_capacity_weighted_anharmonic_linewidth_percent_of_frequency": 1.3, "cubic_forces_at_classical_thermal_displacements_percent_of_harmonic": 15, "four_phonon_percent_of_heat_carrying_phonons_scattering": 2, "tunnelling_percent_of_conductivity": 3}, "structure": {"cell": {"a": 5.104, "b": 5.131, "c": 5.41, "alpha": 62.08, "beta": 63.43, "gamma": 61.38}, "sites": [["Mn", "1a", 0, 0, 0], ["In", "1a", 0.491, 0.4871, 0.5351], ["Cr", "1a", 0.2044, 0.2034, 0.3921], ["Cr", "1a", 0.6962, 0.6982, 0.908], ["O", "1a", 0.0674, 0.4019, 0.7084], ["O", "1a", 0.2999, 0.9269, 0.1764], ["O", "1a", 0.4313, 0.8316, 0.6691], ["O", "1a", 0.5749, 0.3242, 0.1839], ["O", "1a", 0.8312, 0.0683, 0.6983], ["O", "1a", 0.9254, 0.5991, 0.182]], "relaxed_in": "r²SCAN+U (U = 1.7 eV on Mn and 1 eV on Cr)", "starting_structure": "a calculated one from the Alexandria database"}, "ground_state": {"method": "r²SCAN+U", "program": "dft", "energy_above_hull_meV_per_atom": 69, "magnetic_order": "antiferromagnetic"}, "notes_on_the_results": {"notes": ["The direction of the lowest principal value lies 37° from the normal to b and c.", "The conductivity would be 2% higher without four-phonon scattering, and unchanged in the relaxation-time approximation.", "Our own correction for the longest sound waves, which phono3py's mesh samples poorly, gives 17% of the conductivity.", "The grains' walls are taken to scatter every phonon. The conductivity in grains includes 0.29 W/(m K) of tunnelling, which was calculated again with the walls' scattering added to the modes' widths. The values by axis within one grain include tunnelling.", "By the fitted force constants, the lowest optical mode at Γ is 163 cm⁻¹, with 59% of its kinetic energy on In, 18% on Cr (18% on Cr1), 12% on Mn and 10% on O; and the lowest mode of the waves that double the cell, at q = (0, 1/2, 1/2), is 103 cm⁻¹, with 69% of its kinetic energy on In, 13% on Cr and 12% on O. A mode can be low because its atoms are heavy, so these shares needn't show which atom is held most loosely.", "A separate calculation of its harmonic spectrum, by frozen waves, found no imaginary mode at its own wavevectors."]}, "run_times": {"this_property": ["Drawing of randomly displaced supercells: 4 s on 4 vCPUs (Intel Xeon).", "r²SCAN+U single point, 146 runs (spin-polarised): from 18 s (60 atoms, 2×2×2 k-mesh) to 3.6 min (100 atoms, 18 k-points) on 16 vCPUs, summing to 3.0 h.", "PBEsol+U single point, 4 runs (20 atoms, spin-polarised): from 18 s (24 k-points, light settings) to 38 s (48 k-points) on 4 vCPUs (Intel Xeon), summing to 1.8 min.", "PBEsol+U single point, 2 runs (20 atoms, spin-polarised): 39 s (192 k-points) and 79 s (196 k-points) on 16 vCPUs (Intel Xeon).", "PBEsol+U search for the lowest filling of the orbitals, 2 runs (20 atoms, 18 k-points, spin-polarised, light settings): 18 to 26 s each on 4 vCPUs (Intel Xeon).", "PBEsol+U relaxation (20 atoms, 108 k-points, spin-polarised, 6 steps): 42 s on 16 vCPUs (Intel Xeon).", "PBEsol+U single point with band energies, 3 runs (20 atoms, 196 k-points, spin-polarised): from 65 s (bands at 30 k-points) to 1.7 min (bands at 348 k-points) on 16 vCPUs, summing to 4.2 min.", "PBEsol+U DFPT permittivity and Born charges with their ground state (20 atoms, 108 k-points, further k-points of its own for the field's response, spin-polarised): 3.6 min on 16 vCPUs (Intel Xeon).", "phono3py and FourPhonon, phonon Boltzmann transport with three-phonon scattering and randomly sampled four-phonon processes, after a fit of force constants to given forces (10 atoms, 1,089 three-phonon q-points): 22 min on 16 vCPUs (AMD EPYC).", "Together these used 57 vCPU-hours."]}}